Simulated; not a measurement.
{"formula": "MgMn2Si4O12", "space_group": "C2", "property": "surface energy and band edges", "of": {"face": "(0 1 0)", "terminations": ["2 O, with Mg at 0.30 Å beneath it as cut", "2 O, with MnSi2O2 at 1.51 Å beneath it as cut"]}, "method": {"name": "r²SCAN+U (U = 1.7 eV on Mn) on a slab", "program": "dft"}, "notes": ["The cut isn't flat, but goes round some atoms.", "The cut breaks 8.2 Mn–O (1.86 to 1.92 Å) and 4.1 Mg–O (2.08 Å) bonds per nm², for the two new faces together.", "The slab's two sides differ, so its energy and stress are their means, and any pair of numbers is in the order of the terminations.", "With a U, the d or f electrons at a face may have several states, and no other was sought.", "The slab is bare and stoichiometric. A learned potential (PET-OMat) chose its cut.", "The remaining notes are on the crystal's structure and ground state.", "In our tests on oxides, the gap in r²SCAN with a U missed measured ones by 0.5 eV on average, and was about as often too wide as too narrow.", "r²SCAN+U can choose the wrong magnetic order, or give one to a crystal that really has none."], "caution": "Some of these results are doubtful; see the notes after them.", "values": {"mean_surface_energy_J_per_m2": null, "ionisation_energy_eV": null, "electron_affinity_eV": null}, "structure": {"cell": {"a": 9.511, "b": 8.487, "c": 5.39, "beta": 108.12}, "sites": [["Mg", "2a", 0, -0.0006, 0], ["Mn", "2a", 0, 0.3727, 0], ["Mn", "2b", 0, 0.1908, 0.5], ["Si", "4c", 0.1986, 0.6876, 0.9718], ["Si", "4c", 0.2007, 0.8644, 0.4788], ["O", "4c", 0.1197, 0.1887, 0.9275], ["O", "4c", 0.1215, 0.0347, 0.4082], ["O", "4c", 0.1213, 0.3521, 0.4207], ["O", "4c", 0.1379, 0.7788, 0.6935], ["O", "4c", 0.1392, 0.7923, 0.1771], ["O", "4c", 0.1436, 0.5108, 0.9632]], "relaxed_in": "r²SCAN+U (U = 1.7 eV on Mn)", "starting_structure": "a calculated one from the Materials Project", "slab": {"atoms": 95, "thickness_A": 21.2, "surface_cell": {"a": 5.39, "b": 9.36, "gamma": 105.1}}}, "ground_state": {"method": "r²SCAN+U", "program": "dft", "energy_above_hull_meV_per_atom": 59, "magnetic_order": "ferrimagnetic"}, "notes_on_the_results": {"notes": ["As cut, the slab has an electric field inside, from a polar cut or from charge that passes between its sides, and it wasn't relaxed. Another termination of this face needn't have one. Such a field tilts a slab's levels, and makes its energy depend on its thickness. So its figures are unreliable, and none is given as a value.", "The remaining notes are on the crystal's structure and ground state.", "Learned potentials relaxed some other structures of this formula and put them higher, and DFT didn't calculate them, so one may still be lower.", "In rougher runs, whose k-points may differ, another magnetic order lies only 2.3 meV per Mn above the one that is given, and has a gap in r²SCAN+U that is about 0.5 eV wider."], "on_the_method": {"known_error": "None applies, since it gives no value."}}, "run_times": {"this_property": ["The learned potential PET-OMat, first guess at the structure, which DFT may not use (19 atoms): 42 s on 4 vCPUs (AMD EPYC).", "The learned potential PET-OMat, screening and relaxations of candidate slabs, 7 runs: from 77 s (at most 96 atoms, 1 face) to 12 min (at most 96 atoms, 13 faces) on 16 vCPUs, summing to 29 min.", "r²SCAN+U single point, 28 runs (spin-polarised): from 8 s (19 atoms, 72 k-points) to 19 min (95 atoms, 66 k-points, cell with vacuum) on 16 vCPUs, summing to 2.4 h.", "r²SCAN+U single point (19 atoms, 4×4×4 k-mesh, spin-polarised): 34 s on 4 vCPUs (Intel Xeon).", "r²SCAN+U relaxation in a fixed cell, 13 runs (spin-polarised): from 21 s (19 atoms, 72 k-points, 6 steps) to 18 min (95 atoms, 28 k-points, cell with vacuum, 17 steps) on 16 vCPUs, summing to 47 min.", "r²SCAN+U single point with band energies, 2 runs (95 atoms, spin-polarised, cell with vacuum): 9.7 min (66 k-points, bands at 22 k-points) and 12 min (77 k-points, bands at 29 k-points) on 16 vCPUs (AMD EPYC).", "r²SCAN+U single point with band energies (19 atoms, 36 k-points, bands at 1 k-point, spin-polarised): 25 s on 4 vCPUs (Intel Xeon).", "HSE06 single point with band energies (19 atoms, 36 k-points, bands at 4 k-points, spin-polarised): 43 s on 16 vCPUs (AMD EPYC).", "Together these used 64 vCPU-hours.", "These runs were for 8 cuts of its faces together."]}}